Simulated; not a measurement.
{"formula": "Ba2LaIrO6", "space_group": "C2/m", "property": "magnetocrystalline anisotropy and orbital moments", "method": {"name": "r²SCAN with spin–orbit coupling, by second variation with a local stand-in for r²SCAN's exchange–correlation kernel in the spins' response", "program": "dft", "known_error": "On 20 ferromagnetic metals in our tests, given their measured structures and orders, it had the measured easy direction for 15 and the anisotropy constant within a factor of two for 10, but another order can reverse its sign."}, "notes": ["These values belong to the calculated collinear order, which may well not be the real one, and another order would have others.", "The finest k-mesh has 1,728 points, with 95 empty bands and a smearing of 0.1 eV.", "An element's sites are numbered as they come in the structure.", "The remaining notes are on the crystal's structure and ground state.", "Without a U, r²SCAN can turn an insulating oxide or halide with moments into a metal.", "The magnetic orders were compared without spin–orbit coupling, which is strong on Ir, and can change which is lowest.", "r²SCAN can give a metal moments that are too large, or that the real one lacks, and can choose the wrong order."], "caution": "The crystal's structure or ground state is in some doubt; see the notes after the results.", "structure": {"cell": {"a": 10.47, "b": 6.033, "c": 6.108, "beta": 125.31}, "sites": [["Ba", "4i", 0.2475, 0, 0.745], ["La", "2a", 0, 0, 0], ["Ir", "2d", 0, 0.5, 0.5], ["O", "4i", 0.2732, 0, 0.2273], ["O", "8j", 0.0241, 0.2702, 0.2977]], "relaxed_in": "r²SCAN", "starting_structure": "a calculated one from the Materials Project"}, "values": {"anisotropy_constant_MJ_per_m3": null}, "ground_state": {"method": "r²SCAN", "program": "dft", "energy_above_hull_meV_per_atom": 0, "magnetic_order": "ferromagnetic"}, "notes_on_the_results": {"notes": ["None of the figures below is given as a value, since it is an oxide or a halide that comes out as a metal, which is often false and then spoils the anisotropy.", "Spin–orbit coupling is added to the collinear state by second variation. In r²SCAN the spin moments within atomic spheres are Ir 0.87, O1 0.12, O2 0.11 μB. The net spin moment gives μ₀M = 0.15 T.", "The easiest direction comes out as [−0.10 0 1]. Spins along b cost 14.60 meV per magnetic atom more, and along [0.86 0 1], the hardest, 21.66. The barrier between the first two is K = 14.86 MJ/m³, to within about 0.88 from the k-points and their smearing.", "Orbital moments within atomic spheres, in second variation, with the spins along [−0.10 0 1] and then along b, and positive where parallel to the atom's spin: Ir 0.300 and 0.266; O1 0.012 and 0.012; O2 0.021 and 0.019 μB.", "The remaining notes are on the crystal's structure and ground state.", "Spin–orbit coupling takes the ground state's density of states at the Fermi level from 0.34 to 0.20 per eV per atom.", "By the formula's charges, its Ir has four 5d electrons, and in an octahedron spin–orbit coupling usually leaves such an ion with no moment (J = 0). So the real crystal may well have no moments on Ir, and no order of them. In our tests K₂OsBr₆ and Ba₂YIrO₆ kept their moments even with the coupling, though both are really non-magnetic (Warzanowski et al., doi:10.1103/PhysRevB.108.125120, 2023; and Hammerath et al., arXiv:1707.06027, 2017)."]}, "run_times": {"this_property": ["r²SCAN single point with force-theorem magnetic anisotropy, 2 runs (10 atoms, 6×6×6 k-mesh, spin-polarised): 51 s and 57 s (12×12×12 k-mesh for the non-self-consistent bands) on 16 vCPUs (AMD EPYC).", "pymatgen, Ewald sums of magnetic dipoles: 1 s on 4 vCPUs (AMD EPYC).", "Together these used 29 vCPU-minutes."]}}